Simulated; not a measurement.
{"formula": "CuGaSiSe4", "space_group": "I-4", "property": "Seebeck coefficient against doping and temperature", "of": {"carriers": "holes"}, "method": {"name": "Boltzmann equation at a constant relaxation time, on HSE06's bands with spin–orbit coupling", "program": "The DFT code and BoltzTraP2 26.3.1", "known_error": "In our only tests with gaps over 1 eV in r²SCAN, on three oxides and TiCoSb, whose gaps reach 2.2 eV, it fell short of all 14 measured coefficients, typically by a third. Our tests had bands that were fitted to HSE06's levels at fewer k-points."}, "notes": ["Each mass is that of one parabolic band with as many holes and the same conductivity or Seebeck coefficient.", "The values without an axis are for grains of all orientations side by side.", "While one sign of carrier conducts, the coefficient depends on how the relaxation time changes with energy, and not on its length. The second set of values has scattering in proportion to the density of states, which in doped crystals missed measurements by more, nearly always falling short, and sometimes had the wrong sign.", "Doping only moves the Fermi level in the static crystal's bands, which is crude at 10²¹ per cm³. Phonon drag and polarons are left out, and whether the crystal can be so doped or so heated isn't calculated.", "The remaining notes are on the crystal's structure and ground state.", "r²SCAN puts Cu's and Ag's filled d levels too high, so such a compound's gap is typically 0.6 to 1.1 eV too narrow, and can close."], "caution": "Some of these results are doubtful; see the notes after them.", "values": {"net_doping_per_cm3": [1e+18, 1e+19, 1e+20, 1e+21], "seebeck_coefficient_microvolt_per_K": {"300 K": [551, 364, 222, 111], "600 K": [732, 534, 343, 169], "900 K": [788, 590, 392, 202]}, "seebeck_coefficient_with_scattering_by_density_of_states_microvolt_per_K": {"300 K": [381, 193, 66, 32], "600 K": [558, 362, 183, 72], "900 K": [660, 462, 270, 116]}, "seebeck_coefficient_by_axis_microvolt_per_K": {"a": {"300 K": [542, 356, 216, 107], "600 K": [725, 527, 336, 165], "900 K": [783, 585, 388, 198]}, "c": {"300 K": [572, 383, 234, 118], "600 K": [745, 548, 355, 178], "900 K": [796, 598, 401, 208]}}, "conductivity_over_relaxation_time_1e18_per_ohm_m_s": {"300 K": [0.029, 0.28, 2.5, 23], "600 K": [0.022, 0.22, 2.2, 20], "900 K": [0.018, 0.18, 1.7, 16]}, "conductivity_over_relaxation_time_by_axis_1e18_per_ohm_m_s": {"a": {"300 K": [0.031, 0.3, 2.6, 23], "600 K": [0.022, 0.22, 2.2, 19], "900 K": [0.017, 0.17, 1.7, 15]}, "c": {"300 K": [0.025, 0.25, 2.4, 24], "600 K": [0.022, 0.22, 2.2, 21], "900 K": [0.019, 0.19, 1.8, 17]}}, "fermi_level_below_the_valence_band_top_eV": {"300 K": [-0.08, -0.02, 0.06, 0.16], "600 K": [-0.26, -0.14, -0.02, 0.13], "900 K": [-0.48, -0.3, -0.12, 0.08]}, "conductivity_mass_in_electron_masses": {"300 K": [0.98, 1.0, 1.1, 1.2], "600 K": [1.3, 1.3, 1.3, 1.4], "900 K": [1.6, 1.6, 1.6, 1.8]}, "seebeck_mass_in_electron_masses": {"300 K": [1.6, 1.7, 2.5, 4.1], "600 K": [3.2, 3.2, 3.3, 3.7], "900 K": [3.3, 3.3, 3.3, 3.2]}, "highest_power_factor_over_relaxation_time_1e10_W_per_m_K2_s": {"300 K": 29, "600 K": 56, "900 K": 65}, "doping_at_that_power_factor_per_cm3": {"300 K": 1e+21, "600 K": 1e+21, "900 K": 1e+21}, "seebeck_coefficient_at_that_power_factor_microvolt_per_K": {"300 K": 111, "600 K": 169, "900 K": 202}, "gap_of_these_bands_eV": 2.54}, "structure": {"cell": {"a": 5.63, "c": 10.279}, "sites": [["Cu", "2a", 0, 0, 0], ["Ga", "2b", 0, 0, 0.5], ["Si", "2c", 0, 0.5, 0.25], ["Se", "8g", 0.2454, 0.2527, 0.1344]], "relaxed_in": "r²SCAN", "starting_structure": "a calculated one, made by putting other elements into a structure from the Materials Project or the Crystallography Open Database and relaxing it with the learned potential PET-OMat"}, "ground_state": {"method": "r²SCAN", "program": "dft", "energy_above_hull_meV_per_atom": 8, "magnetic_order": "none"}, "notes_on_the_results": {"notes": ["HSE06's levels were calculated at every k-point. A rough fit to them, from r²SCAN's bands, served only to choose the first of those k-points.", "The bands have a gap of 2.54 eV, against a gap of 1.82 eV in r²SCAN with spin–orbit coupling.", "Within 0.3 eV of their top, the valence bands have maxima at Γ (one valley), at Γ (one valley, 0.07 eV lower) and at the zone-boundary point k = (0.5, 0.5, 0) (2 valleys, 0.14 eV lower). Here k is in the reciprocal axes of the conventional cell. Valleys with a barrier of under 15 meV between them count as one. Where two bands cross, the interpolation can make the crossing look like a valley.", "The sums count the calculated bands' states within 1.2 eV of the band edges, with BoltzTraP2's limit on the Fermi function's argument (fd._FD_XMAX) set to 60. For the second set, our script finds the mean squared velocity at each energy in bins of 0.005 meV, on up to eight randomly shifted k-meshes.", "BoltzTraP2 interpolated the bands from 299 k-points that symmetry leaves distinct, and misses further points near the edges by about 2 meV. As a check, the sums were repeated with those further points in the interpolation, with other random shifts. That changes the given tables of Seebeck coefficients and conductivities by 1% or less, with a coefficient's size taken as at least 86 μV/K and at most 500.", "The highest power factor is sought among the dopings of 10¹⁷ to 10²¹ per cm³ that give the coefficient the carriers' own sign, and leave the Fermi level within 0.5 eV of the gap. At 300, 600 and 900 K it is still rising at one of those limits."]}, "run_times": {"this_property": ["r²SCAN+SOC single point with band energies, 6 runs (7 atoms, 4×4×4 k-mesh): from 13 s (bands at 21 k-points) to 22 s (bands at 98 k-points) on 16 vCPUs (AMD EPYC), summing to 1.7 min.", "r²SCAN+SOC single point with band energies, 2 runs (7 atoms, 4×4×4 k-mesh): 17 s (bands at 6 k-points) and 21 s (bands at 3 k-points) on 4 vCPUs (AMD EPYC).", "Gaussian-process model of a hybrid's correction to the bands, 3 runs: 2 s each on 4 vCPUs (Intel Xeon), summing to 6 s.", "HSE06+SOC single point with band energies, 2 runs (7 atoms, 3×3×3 k-mesh, light settings): 75 s (bands at 14 k-points) and 98 s (bands at 18 k-points) on 16 vCPUs (AMD EPYC).", "HSE06+SOC single point with band energies, 3 runs (7 atoms, 3×3×3 k-mesh, light settings): from 2.8 min (bands at 13 k-points) to 29 min (bands at 171 k-points) on 16 vCPUs (Intel Xeon), summing to 46 min.", "BoltzTraP2, band interpolation and Boltzmann transport, 2 runs (7 atoms, 16 bands): 65 s (335 irreducible k-points) and 70 s (299 irreducible k-points) on 4 vCPUs (Intel Xeon).", "BoltzTraP2, band interpolation and search for valleys (7 atoms, 16 bands, 299 irreducible k-points): 17 s on 4 vCPUs (Intel Xeon).", "Together these used 14 vCPU-hours."]}}